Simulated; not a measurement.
{"formula": "Sr3Au4Si4", "space_group": "Immm", "property": "plasma frequency and Fermi velocity", "method": {"name": "r²SCAN", "program": "The DFT code and BoltzTraP2 26.3.1", "known_error": "In our tests on 28 metals, its plasma frequencies missed the measured ones by 13% in the median and were mostly too high, most of all in the magnets Fe and FeSn, at 1.7 and 2.6 times the measured."}, "notes": ["BoltzTraP2 interpolated the bands from 1013 irreducible k-points. The sums over the Fermi surface are at 300 K, without spin–orbit coupling. The plasma frequency is Drude's, unscreened. All electrons are taken to have one mean free path λ, which isn't calculated. Correlations that make electrons heavier are left out."], "values": {"plasma_frequency_eV": 4.01, "rms_fermi_velocity_1e5_m_per_s": 5.65, "resistivity_times_mean_free_path_1e-16_ohm_m2": 18.3, "lowest_plasma_frequency_eV": 3.45, "highest_plasma_frequency_eV": 4.64, "resistivity_times_mean_free_path_along_best_axis_1e-16_ohm_m2": 14.4, "resistivity_times_mean_free_path_along_worst_axis_1e-16_ohm_m2": 27.2}, "structure": {"cell": {"a": 4.383, "b": 4.517, "c": 24.735}, "sites": [["Sr", "2a", 0, 0, 0], ["Sr", "4j", 0.5, 0, 0.1477], ["Au", "4i", 0, 0, 0.2493], ["Au", "4j", 0.5, 0, 0.4035], ["Si", "4i", 0, 0, 0.4521], ["Si", "4j", 0.5, 0, 0.3032]], "relaxed_in": "r²SCAN", "starting_structure": "a calculated one from the Alexandria database"}, "ground_state": {"method": "r²SCAN", "program": "dft", "energy_above_hull_meV_per_atom": 21, "magnetic_order": "none"}, "notes_on_the_results": {"notes": ["The plasma frequency is 4.64 eV along a, 3.83 along b and 3.45 along c, with a root mean square of 4.01. On their own k-mesh, these sums have 0.43 states per eV and atom at the Fermi level.", "The resistivity times λ is 14.4 × 10⁻¹⁶ Ω m² along a, 17.4 along b and 27.2 along c, with a harmonic mean of 18.3."]}, "run_times": {"this_property": ["r²SCAN single point with band energies, 7 runs (11 atoms, 200 k-points): from 11 s (bands at 67 k-points) to 44 s (bands at 1,013 k-points) on 16 vCPUs (AMD EPYC), summing to 2.5 min.", "BoltzTraP2, band interpolation and Boltzmann transport, 4 runs (11 atoms, 7 bands): from 5 s (67 irreducible k-points) to 10 s (1,013 irreducible k-points) on 4 vCPUs (AMD EPYC), summing to 27 s.", "Together these used 43 vCPU-minutes."]}}